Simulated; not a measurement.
{"formula": "Sr2ScPaS6", "space_group": "P2_1/c", "property": "Bader charges", "method": {"name": "r²SCAN+rVV10, with Bader's analysis of the density", "program": "our DFT code", "known_error": "In our tests on over 100 crystals, our DFT code's and VASP's mean charges of an element differed by 0.01 e in the median, and by about 0.3 e at most, in perchlorates, where our DFT code's match a calculation with all the electrons."}, "notes": ["A Bader charge is not an oxidation state: in a salt it's usually smaller, and in an alloy it also counts how the atoms share the space.", "Our own script averages the atoms' charges, and gives any maximum of the density on a bond between two like atoms of a non-metal or metalloid to those atoms.", "The values leave out spin–orbit coupling.", "The remaining notes are on the crystal's structure and ground state.", "Few compounds of Pa have been made, so a missing competing phase is likelier than usual.", "The gap in r²SCAN+rVV10 is typically 20 to 30% too narrow, by our tests.", "With spin–orbit coupling a gap in r²SCAN+rVV10 is usually too narrow, so it needn't be nearer the real one than the gap without."], "structure": {"cell": {"a": 6.817, "b": 7.264, "c": 11.971, "beta": 124.1}, "sites": [["Sr", "4e", 0.2225, 0.0791, 0.7482], ["Sc", "2a", 0, 0, 0], ["Pa", "2d", 0.5, 0, 0.5], ["S", "4e", 0.1347, 0.198, 0.4466], ["S", "4e", 0.253, 0.6938, 0.4463], ["S", "4e", 0.3506, 0.0271, 0.2461]], "relaxed_in": "r²SCAN+rVV10", "starting_structure": "a calculated one from the Alexandria database"}, "values": {"mean_charges_e": {"Sr": 1.57, "Sc": 1.89, "Pa": 2.34, "S": -1.23}, "mean_basin_volumes_Å3": {"Sr": 19.0, "Sc": 10.1, "Pa": 18.3, "S": 29.8}}, "ground_state": {"method": "r²SCAN+rVV10", "program": "our DFT code", "energy_above_hull_meV_per_atom": 0, "magnetic_order": "none"}, "run_times": {"this_property": ["Our DFT code, r²SCAN+rVV10 single point with Bader charges (20 atoms, 90 k-points): 28 s on 16 vCPUs (Intel Xeon)."]}}